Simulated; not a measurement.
{"formula": "CaSiSe3", "space_group": "P2_1/c", "property": "refractive index and optical absorption", "method": {"name": "r²SCAN+rVV10 by independent particles, moved to HSE06's gap, without excitons, local fields, phonons or spin–orbit coupling", "program": "dft", "known_error": "In our tests on 54 crystals with direct gaps over 1.2 eV, it missed the refractive index measured below the gap by 3% on average, while Abbe numbers were about a quarter too high, and absorption near the edge was often only half the measured."}, "notes": ["The onsets share the error of HSE06's gap. In our tests on 150 semiconductors to which it gave 1 to 4 eV, HSE06 missed the measured gap by 0.3 eV on average, and was up to about 1 eV too narrow in ionic ones.", "Coordinates of k are in the reciprocal axes of the conventional cell.", "The remaining notes are on the crystal's structure and ground state.", "The gap in r²SCAN+rVV10 is typically 20 to 30% too narrow, by our tests."], "structure": {"cell": {"a": 7.301, "b": 7.185, "c": 11.689, "beta": 113.87}, "sites": [["Ca", "4e", 0.2418, 0.1366, 0.2336], ["Si", "4e", 0.3578, 0.606, 0.3768], ["Se", "4e", 0.1436, 0.6694, 0.8675], ["Se", "4e", 0.3056, 0.1565, 0.9807], ["Se", "4e", 0.3501, 0.5193, 0.1924]], "relaxed_in": "r²SCAN+rVV10", "starting_structure": "a calculated one from the Alexandria database"}, "values": {"refractive_index_at_long_wavelengths": 2.31, "electronic_permittivity": 5.34, "refractive_index_at_589_nm": 2.45, "refractive_index_at_589_nm_by_polarisation": {"at 13° from a": 2.42, "along b": 2.42, "at 37° from c": 2.51}, "birefringence_at_long_wavelengths": 0.062, "birefringence_at_589_nm": 0.095, "abbe_number": 12, "onset_of_direct_absorption_at_1_per_μm_eV": 3.06, "onset_above_band_gap_eV": 0.29, "onset_of_direct_absorption_at_10_per_μm_eV": 3.37, "direct_absorption_at_589_nm_per_μm": 0, "efficiency_of_an_ideal_solar_cell_0.5_μm_thick_by_direct_absorption_percent": 3.9}, "ground_state": {"method": "r²SCAN+rVV10", "program": "dft", "energy_above_hull_meV_per_atom": 76, "magnetic_order": "none"}, "notes_on_the_results": {"notes": ["Every transition is moved up by 0.56 eV, which makes the least direct gap 2.96 eV, as in HSE06. The band gap in HSE06 is 2.76 eV, and without phonons nothing is absorbed between the two.", "The transition across r²SCAN+rVV10's least direct gap, at a point near k = (0.17, 0, −0.08), is forbidden or nearly so: its Kane energy 2|p|²/m is under 0.01 eV. The first transition at that point whose mean Kane energy is 1 eV or more lies 0.52 eV higher.", "Some polarisation reaches 1 per μm at 2.97 eV, and at 3.10 eV all of them do, a spread of 0.13 eV. The first polarisation lies at 41° from a and the last at 31° from c, 76° apart.", "Up to 10 eV, the mean ε₂, smoothed by 0.1 eV, has a peak of 8.5 at 7.7 eV.", "Sunlight (AM1.5G) offers 3.4 mA/cm² above the band gap of 2.76 eV, of which a film 500 nm thick on a mirror, with no reflection at its front, absorbs 1.7 by direct transitions. With only the radiative loss of a perfect absorber with that gap, a film's efficiency would be 3.9%."]}, "run_times": {"this_property": ["HSE06 single point with band energies (20 atoms, 24 k-points, bands at 6 k-points): 33 s on 32 vCPUs (AMD EPYC).", "r²SCAN+rVV10 single point with independent-particle optics (20 atoms, 36 k-points, 18-point k-mesh for the optics, 244 bands, k·p interpolation between the k-points): 40 s on 16 vCPUs (AMD EPYC).", "r²SCAN+rVV10 single point with independent-particle optics (20 atoms, 36 k-points, 1 k-point for the optics, 57 empty bands): 26 s on 16 vCPUs (AMD EPYC).", "Together these used 35 vCPU-minutes."]}}